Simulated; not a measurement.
{"formula": "Mg(SH)Cl", "space_group": "P6_3mc", "property": "refractive index and optical absorption", "method": {"name": "r²SCAN+rVV10 by independent particles, moved to HSE06's gap, without excitons, local fields, phonons or spin–orbit coupling", "program": "dft", "known_error": "In our tests on 54 crystals with direct gaps over 1.2 eV, it missed the refractive index measured below the gap by 3% on average, while Abbe numbers were about a quarter too high, and absorption near the edge was often only half the measured."}, "notes": ["Local fields would lower the index and the absorption most for light polarised perpendicular to its layers. In our tests on four layered semiconductors, that index less the one within the layers was 0.2 to 0.6 too high, so a large birefringence may be half the real one, and a small one many times too small or of the wrong sign.", "The remaining notes are on the crystal's structure and ground state.", "The gap in r²SCAN+rVV10 is typically 20 to 30% too narrow, by our tests."], "values": {"refractive_index_at_long_wavelengths": 1.8, "electronic_permittivity": 3.24, "refractive_index_at_589_nm": 1.83, "birefringence_at_long_wavelengths": 0.009, "birefringence_at_589_nm": 0.006, "abbe_number": 39, "onset_of_direct_absorption_at_1_per_μm_eV": 6.02, "onset_above_band_gap_eV": 1.2, "onset_of_direct_absorption_at_10_per_μm_eV": 6.56, "direct_absorption_at_589_nm_per_μm": 0, "efficiency_of_an_ideal_solar_cell_0.5_μm_thick_by_direct_absorption_percent": 0.0}, "structure": {"cell": {"a": 3.81, "c": 11.8}, "sites": [["Mg", "2b", "1/3", "2/3", 0], ["H", "2a", 0, 0, 0.2132], ["S", "2a", 0, 0, 0.0996], ["Cl", "2b", "1/3", "2/3", 0.378]], "relaxed_in": "r²SCAN+rVV10", "starting_structure": "a calculated one, made by putting other elements into a structure from the Materials Project or the Crystallography Open Database and relaxing it with the learned potential PET-OMat"}, "ground_state": {"method": "r²SCAN+rVV10", "program": "dft", "energy_above_hull_meV_per_atom": 46, "magnetic_order": "none"}, "notes_on_the_results": {"notes": ["Every transition is moved up by 0.67 eV, which makes the least direct gap 4.82 eV, as in HSE06. That is also its band gap.", "The transition across r²SCAN+rVV10's least direct gap, at Γ, is weak: its Kane energy 2|p|²/m is 0.19 eV, as a mean over polarisations (0.29 across c and 0.00 along c). That is summed over the 4 transitions within about 0.03 eV of the lowest. The first transition at that point whose mean Kane energy is 1 eV or more lies 1.27 eV higher.", "Direct absorption that is under 1 per μm, but can still matter in a thick piece, begins at the least direct gap of 4.82 eV.", "Some polarisation reaches 1 per μm at 5.98 eV, and at 6.28 eV all of them do, a spread of 0.30 eV. By axis, it is first reached at 5.98 eV across c and 6.28 eV along c.", "Up to 12 eV, the mean ε₂, smoothed by 0.1 eV, has peaks of 7.0 at 8.9 eV, 5.7 at 9.8 eV, 5.5 at 10.8 eV and 5.8 at 11.6 eV.", "The onsets share the error of HSE06's gap. In our tests on crystals other than halides to which it gave 4 to 6 eV, HSE06 missed 14 measured band gaps by 0.4 eV on average, nearly always too narrow, and 28 edges of absorption by as much, either way.", "The remaining notes are on the crystal's structure and ground state.", "The crystal lies 46 meV per atom above another structure of this formula, one from our own calculations in space group Pmn2_1."]}, "run_times": {"this_property": ["HSE06 single point with band energies (8 atoms, 50 k-points, bands at 1 k-point): 13 s on 16 vCPUs (Intel Xeon).", "r²SCAN+rVV10 single point with independent-particle optics (8 atoms, 192 k-points, 54 bands, k·p interpolation between the k-points): 28 s on 4 vCPUs (Intel Xeon).", "r²SCAN+rVV10 single point with independent-particle optics (8 atoms, 192 k-points, 1 k-point for the optics, 17 empty bands): 15 s on 4 vCPUs (Intel Xeon).", "Together these used 6.3 vCPU-minutes."]}}